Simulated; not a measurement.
{"formula": "AgAlSnS4", "space_group": "Imma", "property": "quasiparticle band gap", "method": {"name": "G₀W₀ from r²SCAN with the DFT code's correction for the incomplete basis, without phonons or spin–orbit coupling, but for the values that name the coupling", "program": "The DFT code, with the basis correction from", "known_error": "In our tests on 29 compounds of Ag, G₀W₀ from r²SCAN with the basis correction and the self-energy's diagonal alone missed 16 measured band gaps by 0.2 eV on average (by 7% in the median) and by 0.4 at worst, and was too wide in 4 and too narrow in 12. It lay from 0.27 eV below to 0.70 eV above the 13 measured optical gaps, which excitons can lower, and differed from them by 9% in the median. Spin–orbit coupling was included in those tests."}, "notes": ["For the gap with spin–orbit coupling, each band edge is moved as the coupling moves it in r²SCAN.", "Coordinates of k are in the reciprocal axes of the conventional cell."], "caution": "Some of these results are doubtful; see the notes after them.", "structure": {"cell": {"a": 7.29, "b": 7.561, "c": 10.482}, "sites": [["Ag", "4e", 0, 0.25, 0.6427], ["Al", "4c", 0.25, 0.25, 0.25], ["Sn", "4a", 0, 0, 0], ["S", "8h", 0, 0.0339, 0.243], ["S", "8i", 0.24, 0.25, 0.015]], "relaxed_in": "r²SCAN", "starting_structure": "a calculated one from the Alexandria database"}, "values": {"band_gap_eV": 1.63, "gap_type": "indirect, but nearly direct", "valence_top_at": "near k = (0.22, 0.17, 0.35)", "conduction_bottom_at": "Γ", "least_direct_gap_eV": 1.68, "least_direct_gap_at": "Γ", "numerical_error_eV": 0.25, "quasiparticle_weight_at_valence_top": 0.76, "quasiparticle_weight_at_conduction_bottom": 0.79, "gap_between_the_same_states_in_r²SCAN_eV": 0.88, "gap_between_the_same_states_with_bare_exchange_eV": 6.9, "band_gap_with_spin_orbit_eV": 1.63, "least_direct_gap_with_spin_orbit_eV": 1.67}, "ground_state": {"method": "r²SCAN", "program": "dft", "energy_above_hull_meV_per_atom": 17, "band_gap_eV": 0.88, "band_gap_with_spin_orbit_eV": 0.88, "magnetic_order": "none"}, "notes_on_the_results": {"notes": ["Other k-points, in another valley or along a flat band, lie so near an edge in energy that whether the gap is direct is too close to tell. Taken at face value, the valence band is 0.02 eV lower at a point near k = (0, 0.33, 0) than at a point near k = (0.22, 0.17, 0.35).", "On 64 k-points, with the screening and the empty bands cut off at 100 eV, G₀W₀'s gap is an unconverged 1.43 eV between the final edge states. Extrapolating the mesh, from 16 and 64 points, changes that by +0.03 eV. The DFT code's own correction for the incomplete basis, taken from two further runs on that finer mesh, one without it and one with it and with the program's own choice of bands and screening cutoff, changes it by +0.17 eV. An edge lies between the mesh's points, where the correction is interpolated. The numerical error is about ±0.25 eV, mostly from the basis. The basis's share of that error isn't measured for this crystal, but is taken as 40% of the correction, and at least 0.25 eV.", "The compact d levels of Ag converge very slowly with the basis in GW, so where they form a band edge, the gap rests on the DFT code's correction for that basis, and may be off by a few tenths of an eV.", "Spin–orbit coupling changes r²SCAN's gap by under 0.02 eV.", "As is usual, this G₀W₀ takes only the self-energy's diagonal, and linearises the quasiparticle equation. The weights Z are from the runs without the basis correction.", "The DFT code gives the quasiparticle levels and their correction for the basis, and our own scripts extrapolate them in k-points and interpolate them onto a denser mesh of k-points."]}, "run_times": {"this_property": ["G₀W₀@r²SCAN quasiparticle energies with their ground state (14 atoms, 16 k-points, 716 bands, 100 eV screening cutoff): 46 s on 4 vCPUs (Intel Xeon).", "G₀W₀@r²SCAN quasiparticle energies with their ground state (14 atoms, 4×4×4 k-mesh, 716 bands, 100 eV screening cutoff): 30 s on 60 vCPUs (Intel Xeon).", "r²SCAN single point with band energies, 2 runs (14 atoms, 72 k-points): 11 s (bands at 2 k-points) and 15 s (bands at 11 k-points) on 4 vCPUs (Intel Xeon).", "G₀W₀@r²SCAN quasiparticle energies without the basis correction, with their ground state (14 atoms, 4×4×4 k-mesh, 716 bands, 100 eV screening cutoff): 2.9 min on 4 vCPUs (Intel Xeon).", "G₀W₀@r²SCAN quasiparticle energies with the basis correction, with their ground state (14 atoms, 4×4×4 k-mesh, 417 bands, 100 eV screening cutoff): 2.9 min on 4 vCPUs (Intel Xeon).", "r²SCAN+SOC single point with band energies (14 atoms, 72 k-points, with a search for the band edges over many further k-points): 33 s on 16 vCPUs (Intel Xeon).", "Together these used 67 vCPU-minutes."]}}